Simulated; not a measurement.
{"formula": "Cu5Mn2(PO4)4(OH)2", "space_group": "P-1", "property": "electric field gradients and quadrupole couplings", "method": {"name": "r²SCAN+U (U = 3 eV on Cu and 1.7 eV on Mn)", "program": "dft", "known_error": "In our tests on 74 crystals, none a known magnet or with a U, 83 quadrupole couplings lay typically 10% from the measured ones, but small ones can be far off, and in four salts with nearly degenerate d orbitals Fe's Mössbauer splittings were mostly 1.6 to 3 times too large."}, "notes": ["The gradients are for atoms at rest. Vzz is the tensor's principal value of largest size. A coupling is the size of eQVzz/h, for the isotope's tabulated quadrupole moment Q (Stone, IAEA, INDC(NDS)-0833, 2021). A site's number counts its element's sites in the structure's order.", "Our tests had no ²H. Where water or a CH₃, NH₃ or NH₄ group turns, a measured coupling is an average, and can be far smaller.", "The remaining notes are on the crystal's structure and ground state.", "In our tests on ten oxides and oxychlorides of divalent Cu, the gap in r²SCAN with a U missed measured ones by 0.4 eV on average, and was from 1.0 too narrow to 0.4 too wide.", "r²SCAN+U can choose the wrong magnetic order, or give one to a crystal that really has none.", "Where Cu is beyond divalent, the gap and the moments can be false: r²SCAN with a U gave both to LaCuO₃, whose films are paramagnetic metals (Wang et al., arXiv:2504.07369, 2025)."], "caution": "Some of these results are doubtful; see the notes after them.", "values": {"sites": {"Cu1": {"Vzz_1e21_V_per_m2": -13.4, "asymmetry": 0.04, "Vzz_axis": "at 85° to its shortest bond (to O)", "isotope": "63Cu", "quadrupole_coupling_size_MHz": 71.4, "highest_NQR_line_MHz": 35.7}, "Cu2": {"Vzz_1e21_V_per_m2": -16.5, "asymmetry": 0.01, "Vzz_axis": "at 88° to its shortest bond (to O)", "isotope": "63Cu", "quadrupole_coupling_size_MHz": 87.5, "highest_NQR_line_MHz": 43.8}, "Cu3": {"Vzz_1e21_V_per_m2": -19.1, "asymmetry": 0.86, "isotope": "63Cu", "quadrupole_coupling_size_MHz": 102, "highest_NQR_line_MHz": 56.9}, "Mn": {"Vzz_1e21_V_per_m2": -1.49, "asymmetry": 0.52, "isotope": "55Mn", "quadrupole_coupling_size_MHz": 11.9, "highest_NQR_line_MHz": 3.41}, "H": {"Vzz_1e21_V_per_m2": 3.81, "asymmetry": 0.03, "isotope": "2H", "quadrupole_coupling_size_MHz": 0.263, "highest_NQR_line_MHz": 0.2}, "P1": {"Vzz_1e21_V_per_m2": -1.25, "asymmetry": 0.32}, "P2": {"Vzz_1e21_V_per_m2": 1.37, "asymmetry": 0.52}, "O1": {"Vzz_1e21_V_per_m2": 9.65, "asymmetry": 0.84, "isotope": "17O", "quadrupole_coupling_size_MHz": 5.97, "highest_NQR_line_MHz": 1.62}, "O2": {"Vzz_1e21_V_per_m2": 10.4, "asymmetry": 0.37, "isotope": "17O", "quadrupole_coupling_size_MHz": 6.45, "highest_NQR_line_MHz": 1.89}, "O3": {"Vzz_1e21_V_per_m2": 9.03, "asymmetry": 0.8, "isotope": "17O", "quadrupole_coupling_size_MHz": 5.59, "highest_NQR_line_MHz": 1.53}, "O4": {"Vzz_1e21_V_per_m2": 9.25, "asymmetry": 0.6, "isotope": "17O", "quadrupole_coupling_size_MHz": 5.73, "highest_NQR_line_MHz": 1.62}, "O5": {"Vzz_1e21_V_per_m2": 8.74, "asymmetry": 0.38, "isotope": "17O", "quadrupole_coupling_size_MHz": 5.41, "highest_NQR_line_MHz": 1.58}, "O6": {"Vzz_1e21_V_per_m2": 9.47, "asymmetry": 0.89, "isotope": "17O", "quadrupole_coupling_size_MHz": 5.86, "highest_NQR_line_MHz": 1.58}, "O7": {"Vzz_1e21_V_per_m2": 7.86, "asymmetry": 0.11, "isotope": "17O", "quadrupole_coupling_size_MHz": 4.87, "highest_NQR_line_MHz": 1.46}, "O8": {"Vzz_1e21_V_per_m2": 8.15, "asymmetry": 0.6, "isotope": "17O", "quadrupole_coupling_size_MHz": 5.04, "highest_NQR_line_MHz": 1.43}, "O9": {"Vzz_1e21_V_per_m2": 9.12, "asymmetry": 0.73, "isotope": "17O", "quadrupole_coupling_size_MHz": 5.64, "highest_NQR_line_MHz": 1.56}}}, "structure": {"cell": {"a": 5.363, "b": 7.556, "c": 8.841, "alpha": 108.41, "beta": 95.78, "gamma": 101.39}, "sites": [["Cu", "1a", 0, 0, 0], ["Cu", "2i", 0.2421, 0.4738, 0.39], ["Cu", "2i", 0.2711, 0.1035, 0.5005], ["Mn", "2i", 0.4516, 0.7118, 0.0211], ["H", "2i", 0.3438, 0.4369, 0.6621], ["P", "2i", 0.0019, 0.7135, 0.1997], ["P", "2i", 0.3396, 0.842, 0.7337], ["O", "2i", 0.0049, 0.1303, 0.6389], ["O", "2i", 0.0971, 0.6902, 0.632], ["O", "2i", 0.1146, 0.8073, 0.0799], ["O", "2i", 0.1792, 0.5859, 0.2232], ["O", "2i", 0.2785, 0.4045, 0.873], ["O", "2i", 0.2742, 0.0004, 0.875], ["O", "2i", 0.3929, 0.3791, 0.558], ["O", "2i", 0.4681, 0.251, 0.1972], ["O", "2i", 0.4686, 0.9511, 0.6299]], "relaxed_in": "r²SCAN+U (U = 3 eV on Cu and 1.7 eV on Mn)", "starting_structure": "a measured one from the Crystallography Open Database"}, "ground_state": {"method": "r²SCAN+U", "program": "dft", "energy_above_hull_meV_per_atom": 1, "magnetic_order": "antiferromagnetic"}, "notes_on_the_results": {"notes": ["By Löwdin's projections, Cu1's d orbitals hold 9.24 electrons, and dxy + dx²−y² − (dxz + dyz)/2 − dz² is −0.68, with z along the axis of Vzz; Cu2's d orbitals hold 9.23 electrons, and dxy + dx²−y² − (dxz + dyz)/2 − dz² is −0.70, with z along the axis of Vzz; Cu3's d orbitals hold 9.23 electrons, and dxy + dx²−y² − (dxz + dyz)/2 − dz² is −0.67, with z along the axis of Vzz. These counts move charge from anions to cations, so they compare only between sites with like neighbours, and to about 0.03 electron. A positive imbalance makes Vzz more positive, but uneven p orbitals, which aren't counted, often outweigh it.", "The gradients are those of the magnetic state, whose order, uneven filling of the orbitals or slight distortion can give a site a gradient or an asymmetry that the structure's symmetry forbids. Where it makes a site's atoms differ, the largest is given. Vzz runs from −1.49 to −1.44 at Mn. An NQR line leaves out the hyperfine field of that order, which would split it.", "Where the asymmetry is near 1, Vzz's sign and axis say little.", "The remaining notes are on the crystal's structure and ground state.", "In its magnetic order, a distortion shifts atoms by up to 0.01 Å, which is averaged out in the structure that is given.", "The electrons with a U may settle in several states, and this is the lowest that a search found in this cell."]}, "run_times": {"this_property": ["r²SCAN+U single point with electric field gradients (62 atoms, 75 k-points, spin-polarised): 5.4 min on 16 vCPUs (AMD EPYC).", "r²SCAN+U single point (62 atoms, 75 k-points, spin-polarised): 6.4 min on 16 vCPUs (AMD EPYC).", "Together these used 3.1 vCPU-hours."]}}